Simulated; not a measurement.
{"material": "bilayer FeCl₃", "family": "bilayers of layered halides, oxides and other crystals", "design": {"layer": "FeCl3"}, "joint": "bilayer FeCl₃", "method": "Two layers in vacuum, at 0 K, with their atoms and lattice relaxed in r²SCAN+rVV10 (PAW, 500 eV, and 700 eV for the lattice). They are also pressed up to 1.2 Å closer and relaxed again, and the lower minimum is kept. Stiffnesses are those between the layers' centres of mass, with each plane of atoms free to move as a whole, and that for shear is the mean of two directions. The parted layers keep the joint's lattice. Where a crystal has two unlike gaps that alternate, only one is calculated. Band gaps are found on a k-mesh, where any spin–orbit shift is r²SCAN's, and any shift to HSE06 is interpolated from a mesh that may be coarser. Energies and forces have no spin–orbit coupling or dipole correction. No other stacking, magnetic order or charge-density wave is sought.", "check_against_measurements": {"summary": "The gap was compared with those of 43 bulk crystals (Crystallography Open Database), 36 of them with halogens outermost. On the 40 that gave a value it was 0.02 Å too wide on average, and 0.11 Å off in a change between two of them, against 1.0 Å for predicting none. Only three had gaps under 2 Å, which came out about 0.16 Å too narrow, and without them the error is 0.09 Å against 0.46. All but one had at most 8 atoms in a layer's cell, as only half of the list does. The comparison leaves out hydroxides, which are unchecked, and five layers with pnictogens outermost that had been compared earlier, one of which was 1.1 Å wider than its bulk crystal. The stiffnesses were compared with 13 crystals' each, nearly all from a bulk crystal's elastic constants or vibrations, which needn't be a bilayer's. A change in the shear stiffness was off by a factor of 2.3, against 2.7 for predicting none, and one in the normal stiffness by a factor of 2.6, which is no better than predicting none. Without that same pnictogen the factors are 1.5 and 1.9. The work of separation is unchecked.", "properties": {"gap between the layers": {"bar": "met", "least_change_taken_as_resolved": "0.35 Å"}}, "failed": {"normal stiffness": "an error in a change of 0.96 in the logarithm, against a bar of 0.25 and 0.88 for predicting no change"}}, "start": "The layers began as they lie in a measured crystal, of space group 148 (the Crystallography Open Database's entry 9012000; Hashimoto et al., Journal of Applied Crystallography, 1989). Their gap began at 3.09 Å. Once relaxed, they were pressed 1.2 Å closer and relaxed again, which led to the same energy, within 0.002 J/m².", "spins": "The spins began parallel. In one layer as it began, they lower the cell's energy by 3.70 eV. The cell's moment is 20.00 μB.", "k_mesh": [10, 10], "values": {"normal_stiffness_GPa_per_nm": 46.7, "breathing_mode_per_cm": 39.4, "breathing_mode_share_of_rigid_motion": 1.0, "shear_stiffness_GPa_per_nm": 10.3, "shear_modes_per_cm": [18.5, 18.5], "gap_between_outermost_nuclei_angstrom": 3.077, "nearest_atoms": "Cl–Cl", "nearest_distance_angstrom": 3.65, "work_of_separation_J_per_m2": 0.191, "rigid_pull_angstrom_and_J_per_m2": [[-0.3595, 0.0479], [-0.1795, 0.0097], [0.0005, 0.0], [0.1805, 0.0064], [0.3605, 0.0209], [0.5405, 0.0386], [0.7205, 0.0567], [0.9005, 0.0738], [1.0805, 0.089]], "one_layer_as_it_lies_in_the_joint": {"method": "HSE06 without spin–orbit coupling", "band_gap_eV": 2.83}, "bilayer": {"method": "HSE06 without spin–orbit coupling", "band_gap_eV": 2.81}}, "structure_before_relaxing": {"lattice_angstrom": [[6.065, 0.0, 0.0], [-3.0325, 5.2524, 0.0], [0.0, 0.0, 22.68]], "symbols": ["Fe", "Cl", "Cl", "Fe", "Cl", "Cl", "Cl", "Cl", "Fe", "Cl", "Cl", "Fe", "Cl", "Cl", "Cl", "Cl"], "positions_angstrom": [[0.0, 0.0, 8.437], [3.894, 3.502, 9.795], [1.947, 0.13, 7.078], [3.032, 1.751, 8.436], [4.979, 1.621, 7.078], [1.086, 1.621, 9.795], [4.118, 0.13, 9.795], [2.171, 3.502, 7.078], [3.032, 1.751, 14.244], [3.894, 0.0, 15.602], [-1.086, 1.88, 12.885], [0.0, 3.502, 14.243], [1.947, 3.372, 12.885], [-1.947, 3.372, 15.602], [1.086, 1.88, 15.602], [2.171, 0.0, 12.885]], "layer": [0, 0, 0, 0, 0, 0, 0, 0, 1, 1, 1, 1, 1, 1, 1, 1]}, "structure": {"lattice_angstrom": [[6.0549, 0.0, 0.0], [-3.0275, 5.2437, 0.0], [0.0, 0.0, 22.68]], "symbols": ["Fe", "Cl", "Cl", "Fe", "Cl", "Cl", "Cl", "Cl", "Fe", "Cl", "Cl", "Fe", "Cl", "Cl", "Cl", "Cl"], "positions_angstrom": [[0.0, 0.0, 8.436], [3.9, 3.497, 9.801], [1.947, 0.126, 7.067], [3.027, 1.748, 8.437], [4.973, 1.623, 7.067], [1.076, 1.629, 9.801], [4.106, 0.117, 9.801], [2.163, 3.495, 7.067], [3.027, 1.748, 14.242], [3.892, 0.001, 15.612], [-1.076, 1.867, 12.878], [0.0, 3.496, 14.244], [1.949, 3.378, 12.878], [-1.947, 3.37, 15.612], [1.082, 1.873, 15.612], [2.155, -0.002, 12.878]], "layer": [0, 0, 0, 0, 0, 0, 0, 0, 1, 1, 1, 1, 1, 1, 1, 1]}, "run_times": ["r²SCAN+rVV10 single points, 2 runs (8 atoms): 14 to 17 s each on 16 vCPUs (AMD EPYC, Intel Xeon).", "r²SCAN+rVV10 relaxation of the lattice in the DFT code, 2 runs (16 atoms): 206 to 479 s each on 16 vCPUs (Intel Xeon).", "r²SCAN+rVV10 relaxation, 3 runs (8 to 16 atoms): 22 to 72 s each on 16 vCPUs (AMD EPYC, Intel Xeon).", "r²SCAN+rVV10 single points, 42 runs (16 atoms): 21 to 156 s each on 16 vCPUs (AMD EPYC, Intel Xeon).", "r²SCAN+rVV10 band edges, 4 runs (8 to 16 atoms): 14 to 79 s each on 16 vCPUs (AMD EPYC, Intel Xeon).", "HSE06 band edges, 2 runs (8 to 16 atoms): 194 to 357 s each on 16 vCPUs (Intel Xeon)."]}